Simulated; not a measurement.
{"formula": "Ti2FeNiSb2", "space_group": "I-42d", "property": "Mössbauer parameters", "of": {"nucleus": "121Sb"}, "method": {"name": "r²SCAN", "program": "dft", "known_error": "In our tests its isomer shifts missed 16 measured ones by 0.5 mm/s on average, and its quadrupole couplings missed 83 measured ones of various elements, three of them Sb's, by 10% in the median."}, "notes": ["The parameters are for atoms at rest. Velocities are for the γ ray of 37.13 keV. The coupling is eQVzz, for the ground level's tabulated quadrupole moment Q of −543 mb (Stone, IAEA, INDC(NDS)-0833, 2021).", "The isomer shift is against InSb, from the density at the nucleus by a straight line that is fitted to the measured shifts of 16 sites. In our tests that line put InSb itself at +0.47 mm/s, and not at zero. How well it ranks similar crystals hasn't been tested.", "Spin–orbit coupling is left out, which can move the gradients at and beside Sb. In our tests it moved some heavy elements' by next to nothing, and Bi's in Bi₂Se₃ by over half.", "Where the asymmetry is near 1, the signs and Vzz's axis say little."], "caution": "The crystal's structure or ground state is in some doubt; see the notes after the results.", "values": {"sites": {"Sb": {"isomer_shift_mm_per_s": 2.95, "quadrupole_coupling_mm_per_s": 1.79, "Vzz_1e21_V_per_m2": -4.08, "asymmetry": 0.9, "Vzz_axis": "at 35° to its shortest bond (to Fe)"}}}, "structure": {"cell": {"a": 5.883, "c": 11.745}, "sites": [["Ti", "8d", 0.2393, 0.25, 0.125], ["Fe", "4a", 0, 0, 0], ["Ni", "4b", 0, 0, 0.5], ["Sb", "8d", 0.7497, 0.25, 0.125]], "relaxed_in": "r²SCAN", "starting_structure": "a calculated one from the Open Quantum Materials Database"}, "ground_state": {"method": "r²SCAN", "program": "dft", "energy_above_hull_meV_per_atom": 0, "magnetic_order": "none"}, "notes_on_the_results": {"notes": ["By Löwdin's projections, Sb's valence shell holds 1.54 s and 3.86 p electrons, of which the p orbital along the axis of Vzz holds 1.29 electrons, and the two across it 1.29 each on average. These counts move charge from anions to cations, so they compare only between sites with like neighbours, and to about 0.03 electron. In our tests an imbalance of under 0.2 electron followed the gradient poorly. In a few test crystals an s electron was worth about −19 mm/s of shift, and a p electron +1.", "The remaining notes are on the crystal's structure and ground state.", "Without spin–orbit coupling, a narrow gap in r²SCAN of a compound of Sb, Te, Hg or Tl can be too wide as well as too narrow."]}, "run_times": {"this_property": ["r²SCAN single point with electric field gradients (12 atoms, 200 k-points): 30 s on 4 vCPUs (AMD EPYC).", "r²SCAN single point (12 atoms, 200 k-points): 33 s on 4 vCPUs (AMD EPYC).", "Together these used 4.2 vCPU-minutes."]}}